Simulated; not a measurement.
{"formula": "K8SnSb4", "space_group": "Fd-3m", "property": "phonon spectrum", "method": {"name": "harmonic phonons by finite displacements in r²SCAN+rVV10", "program": "The DFT code for the forces and phonopy 4.13 for the interpolation, with our own scripts for the force constants and sums", "known_error": "In our tests of r²SCAN on insulators without moments, the highest optical frequency at Γ, without any longitudinal shift, was typically 1.3% from the measured one (91 crystals) and the entropy at 298 K 1.2% (62), with nine in ten within about 6 and 4%, but one soft polar mode was 30% too low."}, "notes": ["The LO–TO splitting is from Born charges and ε∞ found by perturbation theory with r²SCAN.", "The optical frequencies at Γ are without the shift of the longitudinal modes.", "The sums over the modes are given whether or not the crystal survives to each temperature, and leave out anharmonicity and thermal expansion.", "An instability between the calculated wavevectors could be missed, as could a weak one to a uniform strain.", "The Debye temperature is that of a Debye spectrum with the same mean frequency, and can lie far from the usual one, which rests on the sound waves.", "The dispersion's lines are in the reciprocal axes of the conventional cell, and run from Γ up to the wave that doubles the primitive cell. A point with * is interpolated, which is least sure for the lowest branches, and can make a real mode imaginary. At ζ = 0 the longitudinal modes have their shift for that direction.", "The values leave out spin–orbit coupling.", "The remaining notes are on the crystal's structure and ground state.", "With spin–orbit coupling a gap in r²SCAN+rVV10 is usually too narrow, so it needn't be nearer the real one than the gap without."], "caution": "The crystal's structure or ground state is in some doubt; see the notes after the results.", "structure": {"origin_choice": 2, "cell": {"a": 16.224}, "sites": [["K", "16c", 0, 0, 0], ["K", "48f", 0.3986, 0.125, 0.125], ["Sn", "8a", 0.125, 0.125, 0.125], ["Sb", "32e", 0.2283, 0.2283, 0.2283]], "relaxed_in": "r²SCAN+rVV10", "starting_structure": "a measured one from the Crystallography Open Database"}, "values": {"has_imaginary_modes": false, "highest_frequency_cm-1": 167, "optical_frequencies_at_gamma_cm-1": [50, 50, 50, 50, 50, 54, 54, 54, 61, 61, 61, 64, 64, 64, 68, 68, 75, 75, 75, 80, 80, 80, 82, 82, 82, 84, 84, 85, 85, 85, 90, 90, 90, 93, 93, 93, 94, 97, 102, 102, 102, 105, 105, 105, 105, 105, 105, 105, 105, 115, 115, 118, 118, 118, 118, 119, 122, 122, 122, 132, 132, 132, 133, 133, 133, 140, 140, 140, 145, 148, 148, 148, 166, 166, 166], "highest_longitudinal_frequency_at_gamma_cm-1": 167, "dispersion_cm-1": {"(ζ, 0, 0)": {"ζ = 0": [0, 0, 0, 50, 50, 50, 50, 50, 54, 54, 54, 61, 61, 61, 64, 64, 64, 68, 68, 75, 75, 75, 80, 80, 80, 82, 82, 82, 84, 84, 85, 85, 85, 90, 90, 91, 93, 93, 93, 94, 97, 102, 102, 102, 105, 105, 105, 105, 105, 105, 105, 105, 115, 115, 118, 118, 118, 119, 119, 122, 122, 132, 132, 132, 133, 133, 133, 140, 140, 140, 143, 145, 148, 148, 148, 166, 166, 167], "ζ = 1/2*": [20, 20, 31, 48, 48, 48, 48, 51, 51, 55, 55, 64, 64, 64, 65, 65, 66, 67, 67, 74, 74, 77, 79, 80, 80, 82, 82, 82, 82, 83, 84, 85, 87, 87, 88, 89, 91, 94, 94, 94, 96, 96, 96, 100, 103, 104, 104, 104, 106, 107, 108, 109, 109, 111, 117, 117, 119, 119, 123, 123, 126, 130, 130, 132, 135, 135, 135, 138, 140, 140, 140, 143, 150, 150, 154, 165, 165, 165], "ζ = 1*": [31, 31, 46, 46, 46, 46, 47, 47, 51, 51, 65, 65, 65, 65, 68, 68, 70, 70, 71, 71, 73, 73, 77, 77, 79, 79, 80, 80, 81, 81, 85, 85, 85, 85, 88, 88, 91, 91, 97, 97, 97, 97, 100, 100, 101, 101, 102, 102, 104, 104, 106, 106, 112, 112, 117, 117, 119, 119, 123, 123, 130, 130, 132, 132, 133, 133, 136, 136, 140, 140, 141, 141, 153, 153, 161, 161, 164, 164]}, "(ζ, ζ, 0)": {"ζ = 0": [0, 0, 0, 50, 50, 50, 50, 50, 54, 54, 54, 61, 61, 61, 64, 64, 64, 68, 68, 75, 75, 75, 80, 80, 80, 82, 82, 82, 84, 84, 85, 85, 85, 90, 90, 91, 93, 93, 93, 94, 97, 102, 102, 102, 105, 105, 105, 105, 105, 105, 105, 105, 115, 115, 118, 118, 118, 119, 119, 122, 122, 132, 132, 132, 133, 133, 133, 140, 140, 140, 143, 145, 148, 148, 148, 166, 166, 167], "ζ = 1/2*": [23, 29, 38, 43, 43, 47, 52, 54, 56, 56, 58, 58, 60, 63, 65, 66, 69, 70, 71, 74, 74, 75, 79, 79, 80, 80, 82, 83, 83, 83, 84, 85, 86, 86, 87, 89, 90, 92, 92, 95, 96, 96, 97, 98, 101, 102, 102, 104, 104, 107, 108, 110, 113, 113, 114, 117, 120, 123, 123, 125, 125, 128, 131, 132, 133, 133, 138, 138, 139, 139, 140, 141, 151, 155, 157, 163, 165, 165], "ζ = 1*": [31, 31, 46, 46, 46, 46, 47, 47, 51, 51, 65, 65, 65, 65, 68, 68, 70, 70, 71, 71, 73, 73, 77, 77, 79, 79, 80, 80, 81, 81, 85, 85, 85, 85, 88, 88, 91, 91, 97, 97, 97, 97, 100, 100, 101, 101, 102, 102, 104, 104, 106, 106, 112, 112, 117, 117, 119, 119, 123, 123, 130, 130, 132, 132, 133, 133, 136, 136, 140, 140, 141, 141, 153, 153, 161, 161, 164, 164]}, "(ζ, ζ, ζ)": {"ζ = 0": [0, 0, 0, 50, 50, 50, 50, 50, 54, 54, 54, 61, 61, 61, 64, 64, 64, 68, 68, 75, 75, 75, 80, 80, 80, 82, 82, 82, 84, 84, 85, 85, 85, 90, 90, 91, 93, 93, 93, 94, 97, 102, 102, 102, 105, 105, 105, 105, 105, 105, 105, 105, 115, 115, 118, 118, 118, 119, 119, 122, 122, 132, 132, 132, 133, 133, 133, 140, 140, 140, 143, 145, 148, 148, 148, 166, 166, 167], "ζ = 1/4*": [15, 15, 30, 46, 46, 50, 52, 52, 53, 53, 55, 61, 61, 62, 63, 63, 66, 69, 69, 74, 76, 76, 80, 80, 81, 82, 82, 82, 84, 84, 84, 85, 85, 87, 90, 90, 91, 91, 91, 93, 98, 98, 99, 100, 101, 101, 102, 105, 105, 109, 109, 109, 112, 112, 116, 117, 121, 122, 122, 124, 124, 129, 131, 131, 134, 134, 136, 139, 139, 140, 140, 144, 149, 149, 155, 165, 166, 166], "ζ = 1/2*": [25, 25, 39, 39, 50, 51, 52, 54, 54, 56, 56, 60, 61, 61, 61, 61, 72, 73, 74, 74, 75, 75, 77, 78, 78, 82, 83, 83, 83, 83, 84, 87, 87, 87, 88, 88, 88, 92, 92, 92, 95, 97, 98, 98, 99, 99, 105, 105, 105, 106, 106, 112, 113, 114, 114, 114, 123, 123, 123, 126, 126, 126, 129, 129, 135, 135, 138, 139, 139, 139, 140, 143, 150, 150, 161, 162, 165, 165]}}, "density_of_states": {"bin_width_cm-1": 10, "percent_of_modes": [0, 0, 2, 2, 5, 6, 8, 10, 14, 10, 10, 6, 7, 10, 3, 3, 4]}, "mean_frequency_cm-1": 96, "mean_frequency_by_element_cm-1": {"K": 101, "Sn": 115, "Sb": 83}, "debye_temperature_of_the_mean_frequency_K": 185, "widest_gap_cm-1": 0, "zero_point_energy_meV_per_atom": 17.9, "vibrational_free_energy_meV_per_atom": {"50 K": 17, "100 K": 9, "200 K": -21, "298 K": -64, "600 K": -238, "1000 K": -529}, "vibrational_entropy_J_per_K_mol_atoms": {"50 K": 8.3, "100 K": 20.7, "200 K": 36.4, "298 K": 46.1, "600 K": 63.3, "1000 K": 76.0}, "isochoric_heat_capacity_J_per_K_mol_atoms": {"50 K": 13.9, "100 K": 21.0, "200 K": 23.9, "298 K": 24.4, "600 K": 24.8, "1000 K": 24.9}, "isochoric_specific_heat_at_298_K_J_per_g_K": 0.346, "mean_on_site_force_constant_N_per_m": {"K": 25, "Sn": 109, "Sb": 57}, "rms_displacement_along_one_axis_at_298_K_Å": {"K": 0.168, "Sn": 0.119, "Sb": 0.132}, "rms_displacement_along_one_axis_at_0_K_Å": {"K": 0.069, "Sn": 0.041, "Sb": 0.045}}, "ground_state": {"method": "r²SCAN+rVV10", "program": "dft", "energy_above_hull_meV_per_atom": 0, "magnetic_order": "none"}, "notes_on_the_results": {"notes": ["The force constants are from frozen waves at Γ alone, on a superlattice that is at least 11 Å across.", "No wave that doubles the cell was calculated.", "The spectrum has no gap wider than 6 cm⁻¹.", "The remaining notes are on the crystal's structure and ground state.", "The ground state's band edges weren't searched for again with spin–orbit coupling, so its gap with that may be too wide.", "In r²SCAN+rVV10, a gap as narrow as this crystal's is often half the real one, or less."]}, "run_times": {"this_property": ["r²SCAN+rVV10 single point, 7 runs (26 atoms, 4×4×4 k-mesh): 19 to 70 s each on 16 vCPUs (AMD EPYC), summing to 6.1 min.", "r²SCAN DFPT permittivity and Born charges with their ground state (26 atoms, 4×4×4 k-mesh, further k-points of its own for the field's response): 82 s on 16 vCPUs (AMD EPYC).", "phonopy, phonon spectrum and thermal properties from given force constants (26 atoms): 3 s on 4 vCPUs (AMD EPYC).", "phonopy, phonon density of states from given force constants (26 atoms): 2 s on 4 vCPUs (AMD EPYC).", "phonopy, phonon dispersion from given force constants (26 atoms): 2 s on 4 vCPUs (AMD EPYC).", "Together these used 2.0 vCPU-hours."]}}